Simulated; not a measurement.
{"material": "β-Al₀.₂₅In₀.₂₅Ga₁.₅O₃/β-Al₀.₇₅Ga₁.₂₅O₃ on β-Ga₂O₃(001)", "family": "junctions of β-Ga₂O₃'s alloys", "design": {"substrate": "beta-Ga2O3", "face": "001", "first": "beta-Al0.25In0.25Ga1.5O3", "second": "beta-Al0.75Ga1.25O3"}, "junction": "β-Al₀.₂₅In₀.₂₅Ga₁.₅O₃/β-Al₀.₇₅Ga₁.₂₅O₃ on β-Ga₂O₃(001)", "structure": "β-gallia", "substrate": "β-Ga₂O₃", "face": "(001)", "method": {"program": "dft", "version": "0.2.0 for most permittivities and relaxations of superlattices", "settings": "PAW at 520 eV. Each layer is relaxed in r²SCAN as a strained bulk crystal. Its band edges are those of a dielectric-dependent hybrid, which is PBE0 with its share of exact exchange set once to the inverse of the layer's electronic permittivity in r²SCAN. r²SCAN adds the shifts from a finer k-mesh and from spin–orbit coupling. The potentials at the atoms of an r²SCAN superlattice line up the two layers, whose middles are held while the interfaces relax, and the barriers are the mean of its two interfaces'."}, "check_against_measurements": {"summary": "The barrier for electrons was compared with 10 measured junctions of β-(Al,Ga)₂O₃ on β-Ga₂O₃ (Bhuiyan et al., 2020, 2021 and 2023; Wakabayashi et al., 2018), each a valence offset from photoemission plus measured gaps, with up to 52% Al, which was rounded to eighths. Its mean error was 0.07 eV in a value and 0.12 eV in a change between two junctions, but nine of the ten come from one laboratory and are uncertain by 0.15 to 0.2 eV, and four are on (100), which isn't offered here since its calculated value depends by up to 0.2 eV on where the alloy's cell is cut. The barrier for holes, on which the type of alignment rests, failed its check, and the face's effect, alloys with In or more Al, other substrates and the gaps are unchecked.", "properties": {"barrier for electrons": {"bar": "met", "least_change_taken_as_resolved": "0.2 eV"}}, "failed": {"barrier for holes": "an error in a change of 0.133 eV, against a bar of 0.06 and 0.125 for predicting no change"}}, "warnings": "An alloy is one small ordered cell, the interfaces are undoped, and the atoms don't vibrate. Whether a layer could be grown, or would relax its strain, separate or take another structure, is untested.", "definitions": "The barrier for electrons is the second layer's conduction edge less the first's, and that for holes is the first's valence edge less the second's. Of the four methods, the last is the result, and the only one that the check against measurements speaks of. The substrate only sets the lattice in the plane. Strain is positive under tension, against a lattice that in an alloy is interpolated linearly between calculated ones.", "barriers_from_the_first_layer_into_the_second_eV": {"r²SCAN": {"electrons": 0.575, "holes": -0.106}, "HSE06": {"electrons": 0.568, "holes": -0.089}, "dielectric-dependent hybrid": {"electrons": 0.642, "holes": 0.036}, "that hybrid with spin–orbit coupling": {"electrons": 0.641, "holes": 0.036}}, "calculated_alignment": "between straddling and staggered, as one barrier is under 0.1 eV", "layers": [{"material": "β-Al₀.₂₅In₀.₂₅Ga₁.₅O₃", "is_an_ordered_model_of_an_alloy": true, "strains_along_the_cell_vectors_in_the_plane_percent": [-1.02, -1.01], "principal_strains_in_the_plane_percent": [-1.02, -1.01], "strain_along_the_growth_percent": 0.82, "mean_bonds_A": {"In–O": 2.133, "Al–O": 1.945, "Ga–O": 2.001, "Ga–O in tetrahedra": 1.843}, "electronic_permittivity_r2scan": 3.7, "share_of_exact_exchange": 0.27, "orbitals_of_the_edges_r2scan": {"valence": {"O 2p": 0.981, "Ga 4p": 0.007, "Ga 3d": 0.005}, "conduction": {"O 2s": 0.305, "O 2p": 0.037, "In 5s": 0.124, "Al 3s": 0.037, "Ga 4s": 0.48, "Ga 4p": 0.015}}, "gap_eV": {"r²SCAN": 2.997, "HSE06": 4.113, "dielectric-dependent hybrid": 5.035, "that hybrid with spin–orbit coupling": 5.036}, "structure_before_relaxing_A": {"symbols": ["O", "O", "O", "O", "O", "O", "O", "O", "O", "O", "O", "O", "In", "Al", "Ga", "Ga", "Ga", "Ga", "Ga", "Ga"], "cell": [[12.254, 0.0, 0.0], [0.0, 3.039, 0.0], [-1.356653, 0.0, 5.714983]], "positions": [[1.872678, 0.0, 0.628648], [7.999678, 1.5195, 0.628648], [5.729324, 0.0, 1.468751], [11.856324, 1.5195, 1.468751], [9.541201, 0.0, 2.497448], [3.414201, 1.5195, 2.497448], [1.356146, 0.0, 3.217535], [7.483146, 1.5195, 3.217535], [5.168023, 0.0, 4.246232], [-0.958977, 1.5195, 4.246232], [9.024669, 0.0, 5.086335], [2.897669, 1.5195, 5.086335], [7.661651, 0.0, 1.794505], [1.534651, 1.5195, 1.794505], [3.235696, 0.0, 3.920478], [9.362696, 1.5195, 3.920478], [10.873026, 0.0, 1.171571], [4.746026, 1.5195, 1.171571], [0.024321, 0.0, 4.543411], [6.151321, 1.5195, 4.543411]]}, "structure_after_relaxing_A": {"symbols": ["O", "O", "O", "O", "O", "O", "O", "O", "O", "O", "O", "O", "In", "Al", "Ga", "Ga", "Ga", "Ga", "Ga", "Ga"], "cell": [[12.254, 0.0, 0.0], [0.0, 3.039, 0.0], [-1.344973, 0.0, 5.726846]], "positions": [[1.863826, -0.0, 0.700384], [8.060545, 1.5195, 0.471579], [5.551472, -0.0, 1.361045], [11.958972, 1.5195, 1.504156], [9.684866, 0.0, 2.599188], [3.313929, 1.5195, 2.453299], [1.331437, -0.0, 3.173533], [7.534432, 1.5195, 3.350351], [5.105568, -0.0, 4.176462], [-0.862609, 1.5195, 4.330888], [9.162024, 0.0, 5.180078], [2.814063, 1.5195, 5.012792], [7.634461, -0.0, 1.816306], [1.510571, 1.5195, 1.824376], [3.195751, -0.0, 3.849309], [9.488, 1.5195, 4.024526], [10.966371, 0.0, 1.237881], [4.564347, 1.5195, 1.074418], [0.121343, 0.0, 4.620053], [6.090899, 1.5195, 4.50784]]}}, {"material": "β-Al₀.₇₅Ga₁.₂₅O₃", "is_an_ordered_model_of_an_alloy": true, "strains_along_the_cell_vectors_in_the_plane_percent": [1.39, 1.6], "principal_strains_in_the_plane_percent": [1.39, 1.6], "strain_along_the_growth_percent": -0.91, "mean_bonds_A": {"Al–O": 1.951, "Ga–O": 2.001, "Ga–O in tetrahedra": 1.852}, "electronic_permittivity_r2scan": 3.47, "share_of_exact_exchange": 0.288, "orbitals_of_the_edges_r2scan": {"valence": {"O 2p": 0.985, "Ga 3d": 0.01}, "conduction": {"O 2s": 0.305, "O 2p": 0.051, "Al 3s": 0.136, "Ga 4s": 0.499, "Ga 4p": 0.007}}, "gap_eV": {"r²SCAN": 3.466, "HSE06": 4.593, "dielectric-dependent hybrid": 5.713, "that hybrid with spin–orbit coupling": 5.714}, "structure_before_relaxing_A": {"symbols": ["O", "O", "O", "O", "O", "O", "O", "O", "O", "O", "O", "O", "Al", "Al", "Al", "Ga", "Ga", "Ga", "Ga", "Ga"], "cell": [[12.254, 0.0, 0.0], [0.0, 3.039, 0.0], [-1.366191, 0.0, 5.520521]], "positions": [[1.871629, 0.0, 0.607257], [7.998629, 1.5195, 0.607257], [5.726873, 0.0, 1.418774], [11.853873, 1.5195, 1.418774], [9.537033, 0.0, 2.412468], [3.410033, 1.5195, 2.412468], [1.350777, 0.0, 3.108053], [7.477777, 1.5195, 3.108053], [5.160936, 0.0, 4.101747], [-0.966064, 1.5195, 4.101747], [9.01618, 0.0, 4.913264], [2.88918, 1.5195, 4.913264], [7.658656, 0.0, 1.733444], [1.531656, 1.5195, 1.733444], [3.229153, 0.0, 3.787077], [9.356153, 1.5195, 3.787077], [10.871071, 0.0, 1.131707], [4.744071, 1.5195, 1.131707], [0.016738, 0.0, 4.388814], [6.143738, 1.5195, 4.388814]]}, "structure_after_relaxing_A": {"symbols": ["O", "O", "O", "O", "O", "O", "O", "O", "O", "O", "O", "O", "Al", "Al", "Al", "Ga", "Ga", "Ga", "Ga", "Ga"], "cell": [[12.254, 0.0, 0.0], [0.0, 3.039, 0.0], [-1.423292, 0.0, 5.519195]], "positions": [[1.825313, -0.0, 0.659228], [7.900598, 1.5195, 0.622212], [5.755457, 0.0, 1.426624], [11.926111, 1.5195, 1.457805], [9.458773, -0.0, 2.363012], [3.350921, 1.5195, 2.402538], [1.378149, 0.0, 3.118482], [7.427922, 1.5195, 3.07997], [5.038963, -0.0, 4.065921], [-1.004961, 1.5195, 4.092087], [8.993868, 0.0, 4.934544], [2.890735, 1.5195, 4.872104], [7.610368, -0.0, 1.720552], [1.530767, 1.5195, 1.757327], [3.196679, 0.0, 3.770167], [9.319588, 1.5195, 3.781582], [10.911313, 0.0, 1.178466], [4.745164, 1.5195, 1.137482], [-0.000288, 0.0, 4.392898], [6.051638, 1.5195, 4.358943]]}}], "superlattice": {"thicknesses_A": {"β-Al₀.₂₅In₀.₂₅Ga₁.₅O₃": 14.3, "β-Al₀.₇₅Ga₁.₂₅O₃": 13.8}, "atoms_held": [1, 4, 7, 10, 13, 16, 19, 21, 23, 25, 26, 28, 31, 34, 37, 39, 41, 44, 46, 48, 51, 53, 54, 56, 58, 60, 63, 66, 69, 72, 75, 78, 80, 82, 85, 88, 91, 93, 95, 98], "structure_before_relaxing_A": {"symbols": ["O", "O", "O", "O", "O", "O", "O", "O", "O", "O", "O", "O", "O", "O", "O", "O", "O", "O", "O", "O", "O", "O", "O", "O", "O", "O", "O", "O", "O", "O", "In", "In", "In", "Al", "Al", "Al", "Ga", "Ga", "Ga", "Ga", "Ga", "Ga", "Ga", "Ga", "Ga", "Ga", "Ga", "Ga", "Ga", "Ga", "O", "O", "O", "O", "O", "O", "O", "O", "O", "O", "O", "O", "O", "O", "O", "O", "O", "O", "O", "O", "O", "O", "O", "O", "O", "O", "O", "O", "O", "O", "Al", "Al", "Al", "Al", "Al", "Al", "Al", "Ga", "Ga", "Ga", "Ga", "Ga", "Ga", "Ga", "Ga", "Ga", "Ga", "Ga", "Ga", "Ga"], "cell": [[12.254, 0.0, 0.0], [0.0, 3.039, 0.0], [5.333338, 0.0, 28.115102]], "positions": [[1.863826, 0.0, 0.700384], [12.772853, 0.0, 6.42723], [11.42788, 0.0, 12.154076], [8.060545, 1.5195, 0.471579], [6.715572, 1.5195, 6.198425], [5.370599, 1.5195, 11.925271], [5.551472, 0.0, 1.361045], [4.206499, 0.0, 7.087891], [2.861526, 0.0, 12.814737], [11.958972, 1.5195, 1.504156], [10.613999, 1.5195, 7.231002], [9.269026, 1.5195, 12.957848], [9.684866, 0.0, 2.599188], [8.339893, 0.0, 8.326034], [6.99492, 0.0, 14.05288], [3.313929, 1.5195, 2.453299], [1.968956, 1.5195, 8.180145], [12.877983, 1.5195, 13.906991], [1.331437, 0.0, 3.173533], [12.240464, 0.0, 8.900379], [7.534432, 1.5195, 3.350351], [6.189459, 1.5195, 9.077197], [5.105568, 0.0, 4.176462], [3.760595, 0.0, 9.903308], [11.391391, 1.5195, 4.330888], [10.046418, 1.5195, 10.057734], [9.162024, 0.0, 5.180078], [7.817051, 0.0, 10.906924], [2.814063, 1.5195, 5.012792], [13.72309, 1.5195, 10.739638], [7.634461, 0.0, 1.816306], [6.289488, 0.0, 7.543152], [4.944515, 0.0, 13.269998], [1.510571, 1.5195, 1.824376], [12.419598, 1.5195, 7.551222], [11.074625, 1.5195, 13.278068], [3.195751, 0.0, 3.849309], [1.850778, 0.0, 9.576155], [9.488, 1.5195, 4.024526], [8.143027, 1.5195, 9.751372], [10.966371, 0.0, 1.237881], [9.621398, 0.0, 6.964727], [8.276425, 0.0, 12.691573], [4.564347, 1.5195, 1.074418], [3.219374, 1.5195, 6.801264], [14.128401, 1.5195, 12.52811], [12.375343, 0.0, 4.620053], [11.03037, 0.0, 10.346899], [6.090899, 1.5195, 4.50784], [4.745926, 1.5195, 10.234686], [10.005235, 0.0, 17.735941], [8.581943, 0.0, 23.255136], [3.82652, 1.5195, 17.698925], [14.657228, 1.5195, 23.21812], [13.935379, 0.0, 18.503337], [12.512087, 0.0, 24.022532], [7.852033, 1.5195, 18.534518], [6.428741, 1.5195, 24.053713], [5.384695, 0.0, 19.439725], [16.215403, 0.0, 24.95892], [11.530843, 1.5195, 19.479251], [10.107551, 1.5195, 24.998446], [10.981363, 0.0, 14.676], [9.558071, 0.0, 20.195195], [8.134779, 0.0, 25.71439], [4.777136, 1.5195, 14.637488], [15.607844, 1.5195, 20.156683], [14.184552, 1.5195, 25.675878], [14.642177, 0.0, 15.623439], [13.218885, 0.0, 21.142634], [11.795593, 0.0, 26.661829], [8.598253, 1.5195, 15.649605], [7.174961, 1.5195, 21.1688], [5.751669, 1.5195, 26.687995], [6.343082, 0.0, 16.492062], [4.91979, 0.0, 22.011257], [15.750498, 0.0, 27.530452], [12.493949, 1.5195, 16.429622], [11.070657, 1.5195, 21.948817], [9.647365, 1.5195, 27.468012], [15.79029, 0.0, 18.797265], [14.366998, 0.0, 24.31646], [9.710689, 1.5195, 18.83404], [8.287397, 1.5195, 24.353235], [12.799893, 0.0, 15.327685], [11.376601, 0.0, 20.84688], [9.953309, 0.0, 26.366075], [6.668802, 1.5195, 15.3391], [5.24551, 1.5195, 20.858295], [16.076218, 1.5195, 26.37749], [6.837235, 0.0, 18.255179], [5.413943, 0.0, 23.774374], [12.925086, 1.5195, 18.214195], [11.501794, 1.5195, 23.73339], [9.602926, 0.0, 15.950416], [8.179634, 0.0, 21.469611], [6.756342, 0.0, 26.988806], [3.400852, 1.5195, 15.916461], [14.23156, 1.5195, 21.435656], [12.808268, 1.5195, 26.954851]]}, "structure_after_relaxing_A": {"symbols": ["O", "O", "O", "O", "O", "O", "O", "O", "O", "O", "O", "O", "O", "O", "O", "O", "O", "O", "O", "O", "O", "O", "O", "O", "O", "O", "O", "O", "O", "O", "In", "In", "In", "Al", "Al", "Al", "Ga", "Ga", "Ga", "Ga", "Ga", "Ga", "Ga", "Ga", "Ga", "Ga", "Ga", "Ga", "Ga", "Ga", "O", "O", "O", "O", "O", "O", "O", "O", "O", "O", "O", "O", "O", "O", "O", "O", "O", "O", "O", "O", "O", "O", "O", "O", "O", "O", "O", "O", "O", "O", "Al", "Al", "Al", "Al", "Al", "Al", "Al", "Ga", "Ga", "Ga", "Ga", "Ga", "Ga", "Ga", "Ga", "Ga", "Ga", "Ga", "Ga", "Ga"], "cell": [[12.254, 0.0, 0.0], [0.0, 3.039, 0.0], [5.333338, 0.0, 28.115102]], "positions": [[1.855958, 0.0, 0.712586], [12.772853, 0.0, 6.42723], [11.45374, -0.0, 12.151432], [8.088977, 1.5195, 0.458026], [6.715572, 1.5195, 6.198425], [5.358803, 1.5195, 11.910748], [5.561614, 0.0, 1.425831], [4.206499, 0.0, 7.087891], [2.827635, -0.0, 12.78087], [11.957863, 1.5195, 1.499017], [10.613999, 1.5195, 7.231002], [9.294767, 1.5195, 12.954156], [9.687917, 0.0, 2.605137], [8.339893, 0.0, 8.326034], [6.962834, -0.0, 13.978946], [3.312443, 1.5195, 2.460021], [1.968956, 1.5195, 8.180145], [12.886318, 1.5195, 13.943192], [1.329748, 0.0, 3.176739], [12.240464, 0.0, 8.900379], [7.537061, 1.5195, 3.348617], [6.189459, 1.5195, 9.077197], [5.100829, 0.0, 4.19858], [3.760595, 0.0, 9.903308], [11.390975, 1.5195, 4.330928], [10.046418, 1.5195, 10.057734], [9.162024, 0.0, 5.180078], [7.821094, -0.0, 10.900095], [2.814063, 1.5195, 5.012792], [13.705727, 1.5195, 10.731937], [7.64817, -0.0, 1.80234], [6.289488, 0.0, 7.543152], [4.892888, -0.0, 13.235223], [1.508403, 1.5195, 1.838168], [12.419598, 1.5195, 7.551222], [11.106755, 1.5195, 13.27386], [3.198982, 0.0, 3.853371], [1.850778, 0.0, 9.576155], [9.482535, 1.5195, 4.025924], [8.143027, 1.5195, 9.751372], [10.961966, 0.0, 1.244582], [9.621398, 0.0, 6.964727], [8.290759, -0.0, 12.67115], [4.58929, 1.5195, 1.103504], [3.219374, 1.5195, 6.801264], [14.093857, 1.5195, 12.523206], [12.375343, 0.0, 4.620053], [11.035083, -0.0, 10.341245], [6.090899, 1.5195, 4.50784], [4.741925, 1.5195, 10.221337], [10.023426, 0.0, 17.745442], [8.581943, 0.0, 23.255136], [3.810605, 1.5195, 17.706889], [14.657228, 1.5195, 23.21812], [13.935379, 0.0, 18.503337], [12.515812, 0.0, 24.034601], [7.852033, 1.5195, 18.534518], [6.423722, 1.5195, 24.042868], [5.384695, 0.0, 19.439725], [16.227977, 0.0, 24.976955], [11.530843, 1.5195, 19.479251], [10.100138, 1.5195, 24.986359], [10.960706, -0.0, 14.638892], [9.558071, 0.0, 20.195195], [8.116285, -0.0, 25.700291], [4.782329, 1.5195, 14.772387], [15.607844, 1.5195, 20.156683], [14.204287, 1.5195, 25.660474], [14.617308, -0.0, 15.573726], [13.218885, 0.0, 21.142634], [11.758017, -0.0, 26.659514], [8.652503, 1.5195, 15.673659], [7.174961, 1.5195, 21.1688], [5.783691, 1.5195, 26.711093], [6.389707, 0.0, 16.506244], [4.91979, 0.0, 22.011257], [15.815452, 0.0, 27.577554], [12.486416, 1.5195, 16.415488], [11.070657, 1.5195, 21.948817], [9.579964, 1.5195, 27.426078], [15.79029, 0.0, 18.797265], [14.389699, 0.0, 24.320255], [9.710689, 1.5195, 18.83404], [8.270721, 1.5195, 24.351919], [12.768317, -0.0, 15.291595], [11.376601, 0.0, 20.84688], [9.920959, -0.0, 26.339701], [6.747436, 1.5195, 15.372884], [5.24551, 1.5195, 20.858295], [16.099686, 1.5195, 26.422345], [6.843975, 0.0, 18.270226], [5.413943, 0.0, 23.774374], [12.916524, 1.5195, 18.208493], [11.501794, 1.5195, 23.73339], [9.635866, 0.0, 15.957317], [8.179634, 0.0, 21.469611], [6.778349, 0.0, 27.034979], [3.34073, 1.5195, 15.948563], [14.23156, 1.5195, 21.435656], [12.789319, 1.5195, 26.87441]]}}, "run_times": ["r²SCAN relaxation of a strained layer in the DFT code, 2 runs (20 atoms): 44 to 63 s each on 16 vCPUs (AMD EPYC, Intel Xeon).", "r²SCAN bands and permittivity of a strained layer in the DFT code, 2 runs (20 atoms): 68 to 110 s each on 16 vCPUs (AMD EPYC).", "r²SCAN, HSE06, dielectric-dependent hybrid and spin–orbit levels of a strained layer in the DFT code, 2 runs (20 atoms): 65 to 191 s each on 16 vCPUs (AMD EPYC).", "r²SCAN relaxation of the superlattice (100 atoms): 62 s on 16 vCPUs (AMD EPYC)."]}